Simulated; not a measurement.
{"series": "F that leaves one passivated site, to end in a nearby bond (at H110, a dangling bond on Si, backed by three Si) in a stack of SiO₂ on strained Si₀.₇₅Ge₀.₂₅(001), by the charge", "what_changes": "the charge", "about": "These values are gathered from the members' own records, and the series may have further members that aren't given here. A pair of members is compared in the methods that have both. The methods disagree on it if two put it in opposite orders, each by more than any stated margin, and it's otherwise too close to tell if one is within that margin. Signs are counted likewise. A percentage is null where the mean size is within the margin. Agreement between methods doesn't show that they're right.", "quantities": [{"quantity": "the reverse barrier, in eV", "methods_and_checks": [{"for": ["no added charge"], "about": "Plane-wave PAW DFT, with waves that fade out about a cutoff of 510 eV and end at 561, the one k-point (¼, ¼, ¼) and 0.01 eV of Gaussian smearing. A learned potential proposed each route, and r²SCAN and HSE06 each relaxed its ends and its elastic band, unless a member's note says otherwise. The other hybrids are single points on HSE06's path, and the other functionals on r²SCAN's. Each member has its own lowest route, so the partner atoms can differ, as well as what the series changes. A route has a start and an end. Each is this route's own local minimum, with the reactants or the products side by side, and their lowest form can lie well under it. A site alone was relaxed once from the clean stack's structure, with no search for lower forms. Against 10 measured activation energies of H₂'s reaction with dangling bonds and of the H's loss, with zero-point terms, HSE06 was 0.35 eV off on average (16% of their size). That missed our marks, but beat predicting no change between like cases. The others' mean misses were: HISS 0.36 eV (17%), r²SCAN 0.39 eV (18%). At the Si and Ge of a channel, its barriers counted from H₂ in the gas were on average 0.33 eV too low (21%), and its energies to free an H atom 0.48 eV too high (18%). Some of the measured barriers count from H₂ dissolved in the oxide, which could move that first error by 0.1 eV (6%) either way. Those are all in Si, SiGe, SiC or SiO₂, and no other material's, passivant's or step's energy was checked. On SiO₂ on strained Si₀.₇₅Ge₀.₂₅(001): The disorder of so small a cell leaves a built-in field of about 0.5 V/nm in the film, in HSE06, which shifts its levels with depth. The alloy's order has two planes of pure Si and two of half Ge in turn, which a trend with depth will follow. The three planes beside interface 2 have no Ge."}, {"for": ["+1"], "about": "Plane-wave PAW DFT, with waves that fade out about a cutoff of 510 eV and end at 561, the one k-point (¼, ¼, ¼) and 0.01 eV of Gaussian smearing. A learned potential proposed each route, and r²SCAN and HSE06 each relaxed its ends and its elastic band, unless a member's note says otherwise. The other hybrids are single points on HSE06's path, and the other functionals on r²SCAN's. Each member has its own lowest route, so the partner atoms can differ, as well as what the series changes. A route has a start and an end. Each is this route's own local minimum, with the reactants or the products side by side, and their lowest form can lie well under it. A site alone was relaxed once from the clean stack's structure, with no search for lower forms. Against 10 measured activation energies of H₂'s reaction with dangling bonds and of the H's loss, with zero-point terms, HSE06 was 0.35 eV off on average (16% of their size). That missed our marks, but beat predicting no change between like cases. The others' mean misses were: HISS 0.36 eV (17%), r²SCAN 0.39 eV (18%). At the Si and Ge of a channel, its barriers counted from H₂ in the gas were on average 0.33 eV too low (21%), and its energies to free an H atom 0.48 eV too high (18%). Some of the measured barriers count from H₂ dissolved in the oxide, which could move that first error by 0.1 eV (6%) either way. Those are all in Si, SiGe, SiC or SiO₂, and no other material's, passivant's or step's energy was checked. On SiO₂ on strained Si₀.₇₅Ge₀.₂₅(001): The disorder of so small a cell leaves a built-in field of about 0.5 V/nm in the film, in HSE06, which shifts its levels with depth. The alloy's order has two planes of pure Si and two of half Ge in turn, which a trend with depth will follow. The three planes beside interface 2 have no Ge."}], "members": [{"member": "no added charge", "note": "It breaks Si7–F209. It forms Si4–F209. In HSE06 and r²SCAN F209 ends on Si4 alone, and not midway in a bond. In r²SCAN another route's end, with the products placed otherwise, lies 0.28 eV under this one's, so the barrier from there is that much higher.", "HSE06": 0.19, "HISS": 0.18, "r²SCAN": 0.24, "RPBE": 0.11}, {"member": "+1", "note": "It breaks Si7–F209 and Si8–Si11. It forms Si8–F209 and Si11–F209. In r²SCAN another route's end, with the products placed otherwise, lies 0.37 eV under this one's, so the barrier from there is that much higher.", "HSE06": 0.91, "HISS": 1.24, "r²SCAN": 0.61}], "agreement": {"margin": 0.05, "all methods": {"on_each_member's_sign": {"agree": 2, "disagree": 0}, "on_each_pair's_order": {"agree": 1, "disagree": 0}}, "HISS against HSE06": {"on_each_member's_sign": {"agree": 2, "disagree": 0}, "on_each_pair's_order": {"agree": 1, "disagree": 0}, "mean_difference": 0.16, "mean_absolute_difference_as_percent_of_the_mean_size": 30.9, "mean_absolute_difference_in_changes_between_members_as_percent_of_their_mean_size": 47.2}, "r²SCAN against HSE06": {"on_each_member's_sign": {"agree": 2, "disagree": 0}, "on_each_pair's_order": {"agree": 1, "disagree": 0}, "mean_difference": -0.125, "mean_absolute_difference_as_percent_of_the_mean_size": 31.8, "mean_absolute_difference_in_changes_between_members_as_percent_of_their_mean_size": 48.6}}}, {"quantity": "the top's height over the separated reactants, with the site neutral, any molecule in the gas and any carrier at the band edge of Si₀.₇₅Ge₀.₂₅, in eV", "methods_and_checks": [{"for": ["no added charge"], "about": "Plane-wave PAW DFT, with waves that fade out about a cutoff of 510 eV and end at 561, the one k-point (¼, ¼, ¼) and 0.01 eV of Gaussian smearing. A learned potential proposed each route, and r²SCAN and HSE06 each relaxed its ends and its elastic band, unless a member's note says otherwise. The other hybrids are single points on HSE06's path, and the other functionals on r²SCAN's. Each member has its own lowest route, so the partner atoms can differ, as well as what the series changes. A route has a start and an end. Each is this route's own local minimum, with the reactants or the products side by side, and their lowest form can lie well under it. A site alone was relaxed once from the clean stack's structure, with no search for lower forms. Against 10 measured activation energies of H₂'s reaction with dangling bonds and of the H's loss, with zero-point terms, HSE06 was 0.35 eV off on average (16% of their size). That missed our marks, but beat predicting no change between like cases. The others' mean misses were: HISS 0.36 eV (17%), r²SCAN 0.39 eV (18%). At the Si and Ge of a channel, its barriers counted from H₂ in the gas were on average 0.33 eV too low (21%), and its energies to free an H atom 0.48 eV too high (18%). Some of the measured barriers count from H₂ dissolved in the oxide, which could move that first error by 0.1 eV (6%) either way. Those are all in Si, SiGe, SiC or SiO₂, and no other material's, passivant's or step's energy was checked. On SiO₂ on strained Si₀.₇₅Ge₀.₂₅(001): The disorder of so small a cell leaves a built-in field of about 0.5 V/nm in the film, in HSE06, which shifts its levels with depth. The alloy's order has two planes of pure Si and two of half Ge in turn, which a trend with depth will follow. The three planes beside interface 2 have no Ge."}, {"for": ["+1"], "about": "Plane-wave PAW DFT, with waves that fade out about a cutoff of 510 eV and end at 561, the one k-point (¼, ¼, ¼) and 0.01 eV of Gaussian smearing. A learned potential proposed each route, and r²SCAN and HSE06 each relaxed its ends and its elastic band, unless a member's note says otherwise. The other hybrids are single points on HSE06's path, and the other functionals on r²SCAN's. Each member has its own lowest route, so the partner atoms can differ, as well as what the series changes. A route has a start and an end. Each is this route's own local minimum, with the reactants or the products side by side, and their lowest form can lie well under it. A site alone was relaxed once from the clean stack's structure, with no search for lower forms. Against 10 measured activation energies of H₂'s reaction with dangling bonds and of the H's loss, with zero-point terms, HSE06 was 0.35 eV off on average (16% of their size). That missed our marks, but beat predicting no change between like cases. The others' mean misses were: HISS 0.36 eV (17%), r²SCAN 0.39 eV (18%). At the Si and Ge of a channel, its barriers counted from H₂ in the gas were on average 0.33 eV too low (21%), and its energies to free an H atom 0.48 eV too high (18%). Some of the measured barriers count from H₂ dissolved in the oxide, which could move that first error by 0.1 eV (6%) either way. Those are all in Si, SiGe, SiC or SiO₂, and no other material's, passivant's or step's energy was checked. On SiO₂ on strained Si₀.₇₅Ge₀.₂₅(001): The disorder of so small a cell leaves a built-in field of about 0.5 V/nm in the film, in HSE06, which shifts its levels with depth. The alloy's order has two planes of pure Si and two of half Ge in turn, which a trend with depth will follow. The three planes beside interface 2 have no Ge."}], "members": [{"member": "no added charge", "note": "It breaks Si7–F209. It forms Si4–F209. In HSE06 and r²SCAN F209 ends on Si4 alone, and not midway in a bond. In r²SCAN another route's end, with the products placed otherwise, lies 0.28 eV under this one's, so the barrier from there is that much higher.", "HSE06": 2.56, "HISS": 2.79, "r²SCAN": 2.47, "RPBE": 2.23}, {"member": "+1", "note": "It breaks Si7–F209 and Si8–Si11. It forms Si8–F209 and Si11–F209. In r²SCAN another route's end, with the products placed otherwise, lies 0.37 eV under this one's, so the barrier from there is that much higher.", "HSE06": 2.77, "HISS": 2.95, "r²SCAN": 2.6}], "agreement": {"margin": 0.05, "all methods": {"on_each_member's_sign": {"agree": 2, "disagree": 0}, "on_each_pair's_order": {"agree": 1, "disagree": 0}}, "HISS against HSE06": {"on_each_member's_sign": {"agree": 2, "disagree": 0}, "on_each_pair's_order": {"agree": 1, "disagree": 0}, "mean_difference": 0.205, "mean_absolute_difference_as_percent_of_the_mean_size": 7.7, "mean_absolute_difference_in_changes_between_members_as_percent_of_their_mean_size": 23.8}, "r²SCAN against HSE06": {"on_each_member's_sign": {"agree": 2, "disagree": 0}, "on_each_pair's_order": {"agree": 1, "disagree": 0}, "mean_difference": -0.13, "mean_absolute_difference_as_percent_of_the_mean_size": 4.9, "mean_absolute_difference_in_changes_between_members_as_percent_of_their_mean_size": 38.1}}}]}